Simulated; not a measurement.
{"conductor": "Cu (fcc)", "space_group": "Fm-3m (225)", "shape": "a free-standing (100) film", "atoms_in_the_bare_cut's_repeat": "Cu17", "nominal_thickness_nm_at_r²SCAN's_lattice": 3.04, "series": ["The (100) films of Cu (fcc)", "Conductors' bare films of about 3 nm in thickness"], "about": "The ballistic conductance counts the channels that are open along the current, with the atoms at rest. It's the most that this perfect periodic structure could pass, with ideal contacts, and isn't a resistivity: a real line conducts far less once it's longer than a mean free path, and roughness can scatter its surface's states most.", "method": "Plane-wave PAW DFT in VASP, in r²SCAN, PBEsol and RPBE, at 450 eV, with the datasets Cu, about 15 Å of vacuum and no dipole correction. The structure is r²SCAN's, and in PBEsol and RPBE it's scaled evenly to that method's own bulk volume, without being relaxed again. The self-consistent run, which gives the work function, has a Gaussian smearing of 0.06 eV, and k-points that span 96 Å or more. In its fixed potential we took the bands and their slopes at 1475 k-points in r²SCAN, on a mesh that is 3 times as fine near the Fermi level. Our own script then continued each level linearly across its cell of that mesh, found the chemical potential at 300 K, and averaged the number of open channels over the electrons' energies. The bulk's values are calculated likewise, along the same direction. The nominal thickness is that of a layer that holds the conductor's atoms at the bulk's mean volume for an atom. The excess energy is at 0 K, over as much of the bulk crystal as its atoms make. 1 fΩ m² is 10⁻¹⁵ Ω m², and one quantum is 77.5 µS.", "structure_found_by": "It's a flat cut through the crystal. It keeps r²SCAN's bulk lattice along its plane, in the shortest repeat. PBEsol relaxed all its atoms, both as cut and from a shaken start with no symmetry. The shaken one ended no lower, to within 6 meV, so r²SCAN then relaxed the other. Longer repeats and other packings weren't searched, so it needn't be the lowest form, and a real film might reconstruct or break up. r²SCAN's relaxation has 0.1 eV of smearing, and k-points that span 40 Å or more. With those it also tried a start with parallel moments and one with mixed signs. No moment of 0.1 μB stayed that lowers the cell by 3 meV, so the final runs start with no spin.", "tests": "Our sums gave free electrons' exact conductance within 1% in one, two and three dimensions, but they can miscount at a node or a small gap, usually upwards, unless the mesh there is very fine. Several metals' bulk conductances are within about 1% of those that a second code, our DFT code, gave by another method, and CoSi's and CuAl2's within 3%. A finer mesh moved most tested bulks' by at most about 1%. In seven films, of Cu, Ru, Mo, NiAl, MoP, CoSi and NbAs, a cutoff of 600 eV, 5 Å more vacuum, denser k-points or a finer mesh for the bands moved r²SCAN's conductance by at most 1.1%, its excess energy by 0.4% and its work function by 0.03 eV (0.7%). ", "lab_check": "The conductance hasn't been checked against measurements. The work functions missed our check, on 24 clean faces of ten elements, in films of 1.5 nm or more, against Derry, Kern and Worth's recommended values (as arXiv:1902.07811 quotes them). On average r²SCAN's were 0.28 eV (5.9%) off, PBEsol's 0.20 eV (4.2%) and RPBE's 0.41 eV (8.7%), mostly too low, where our mark was 5%. Their changes between faces were 38 to 43% off, against a mark of 35%, though about 89% had the right sign.", "results": {"r²SCAN": {"ballistic_conductance_along": {"[011]": {"in_quanta_of_2e2_over_h_per_nm_of_width": 45.3, "per_area_of_the_cross_section_per_fOhm_m2": 1.16, "the_bulk's_per_fOhm_m2": 1.17, "over_the_bulk's": 0.984, "quanta_with_the_chemical_potential_shifted_by_eV": {"-0.2": 43.5, "-0.1": 44.3, "+0.1": 45.9, "+0.2": 46.4}, "conductivity_over_the_bulk's_if_all_states_had_one_lifetime": 0.923}, "[001]": {"in_quanta_of_2e2_over_h_per_nm_of_width": 41.7, "per_area_of_the_cross_section_per_fOhm_m2": 1.06, "the_bulk's_per_fOhm_m2": 1.11, "over_the_bulk's": 0.962, "quanta_with_the_chemical_potential_shifted_by_eV": {"-0.2": 39.9, "-0.1": 40.8, "+0.1": 42.3, "+0.2": 43.0}, "conductivity_over_the_bulk's_if_all_states_had_one_lifetime": 0.923}}, "density_of_states_at_the_chemical_potential_per_eV_and_atom_of_the_conductor": 0.299, "the_bulk's_density_of_states": 0.282, "work_function_eV": 4.5, "excess_energy_eV_per_atom": 0.08, "excess_energy_per_nominal_surface_J_m2": 1.71}, "PBEsol": {"lengths_scaled_by": 0.9966, "ballistic_conductance_along": {"[011]": {"in_quanta_of_2e2_over_h_per_nm_of_width": 45.5, "per_area_of_the_cross_section_per_fOhm_m2": 1.16, "the_bulk's_per_fOhm_m2": 1.18, "over_the_bulk's": 0.983, "quanta_with_the_chemical_potential_shifted_by_eV": {"-0.2": 43.6, "-0.1": 44.4, "+0.1": 46.2, "+0.2": 46.7}, "conductivity_over_the_bulk's_if_all_states_had_one_lifetime": 0.92}, "[001]": {"in_quanta_of_2e2_over_h_per_nm_of_width": 41.9, "per_area_of_the_cross_section_per_fOhm_m2": 1.07, "the_bulk's_per_fOhm_m2": 1.12, "over_the_bulk's": 0.959, "quanta_with_the_chemical_potential_shifted_by_eV": {"-0.2": 40.1, "-0.1": 40.9, "+0.1": 42.7, "+0.2": 43.4}, "conductivity_over_the_bulk's_if_all_states_had_one_lifetime": 0.92}}, "density_of_states_at_the_chemical_potential_per_eV_and_atom_of_the_conductor": 0.313, "the_bulk's_density_of_states": 0.295, "work_function_eV": 4.64, "excess_energy_eV_per_atom": 0.083, "excess_energy_per_nominal_surface_J_m2": 1.78}, "RPBE": {"lengths_scaled_by": 1.0272, "ballistic_conductance_along": {"[011]": {"in_quanta_of_2e2_over_h_per_nm_of_width": 44.0, "per_area_of_the_cross_section_per_fOhm_m2": 1.09, "the_bulk's_per_fOhm_m2": 1.12, "over_the_bulk's": 0.977, "quanta_with_the_chemical_potential_shifted_by_eV": {"-0.2": 42.5, "-0.1": 42.8, "+0.1": 45.2, "+0.2": 45.5}, "conductivity_over_the_bulk's_if_all_states_had_one_lifetime": 0.93}, "[001]": {"in_quanta_of_2e2_over_h_per_nm_of_width": 40.7, "per_area_of_the_cross_section_per_fOhm_m2": 1.01, "the_bulk's_per_fOhm_m2": 1.05, "over_the_bulk's": 0.961, "quanta_with_the_chemical_potential_shifted_by_eV": {"-0.2": 39.0, "-0.1": 39.4, "+0.1": 41.8, "+0.2": 42.0}, "conductivity_over_the_bulk's_if_all_states_had_one_lifetime": 0.93}}, "density_of_states_at_the_chemical_potential_per_eV_and_atom_of_the_conductor": 0.317, "the_bulk's_density_of_states": 0.309, "work_function_eV": 4.31, "excess_energy_eV_per_atom": 0.06, "excess_energy_per_nominal_surface_J_m2": 1.21}}, "agreement_on_the_conductance_per_area": {"[011]": {"range_across_methods_as_percent_of_their_mean": 6, "it_is": "within 3% of the bulk's in at least one method"}, "[001]": {"range_across_methods_as_percent_of_their_mean": 6, "it_is": "below the bulk's in every method"}}, "inside_the_film": {"about": "In r²SCAN. The shares of the conductance along [011] weigh each state by its projections on the atoms' spheres, which favour d orbitals.", "layers": 17, "spacings_of_the_top_layers_in_the_bulk_and_here_A": [[1.788, 1.738], [1.788, 1.799], [1.788, 1.79]], "percent_of_the_conductance_by_layer_from_the_top": [["Cu", 5.4], ["Cu", 5.6], ["Cu", 5.9], ["Cu", 6.1], ["Cu", 6.0], ["Cu", 6.0], ["Cu", 6.0], ["Cu", 6.0], ["Cu", 6.0], ["Cu", 6.0], ["Cu", 6.0], ["Cu", 6.0], ["Cu", 6.0], ["Cu", 6.1], ["Cu", 5.9], ["Cu", 5.6], ["Cu", 5.4]], "surface_states": {"about": "States with over three quarters of their weight within 5 Å of the outermost atoms. We haven't tested which of them are topological.", "percent_of_the_conductance": 3, "percent_of_the_atoms_that_lie_there": 35}}, "structure_in_r²SCAN": {"repeat_A": [[2.5284, 0.0, 0.0], [0.0, 2.5284, 0.0]], "currents'_directions": {"[011]": [1.0, 0.0, 0.0], "[001]": [0.707, 0.707, 0.0]}, "atoms_A": [["Cu", 0.0, 0.0, 7.53], ["Cu", 1.264, 1.264, 9.268], ["Cu", 0.0, 0.0, 11.067], ["Cu", 1.264, 1.264, 12.857], ["Cu", 0.0, 0.0, 14.645], ["Cu", 1.264, 1.264, 16.435], ["Cu", 0.0, 0.0, 18.221], ["Cu", 1.264, 1.264, 20.011], ["Cu", 0.0, 0.0, 21.8], ["Cu", 1.264, 1.264, 23.589], ["Cu", 0.0, 0.0, 25.379], ["Cu", 1.264, 1.264, 27.165], ["Cu", 0.0, 0.0, 28.955], ["Cu", 1.264, 1.264, 30.743], ["Cu", 0.0, 0.0, 32.533], ["Cu", 1.264, 1.264, 34.332], ["Cu", 0.0, 0.0, 36.07]]}, "run_times": ["r²SCAN relaxation of a bulk crystal, in VASP (1 atoms): 18 s on 16 vCPUs (AMD EPYC).", "r²SCAN bands of a bulk crystal, in VASP (1 atoms): 175 s on 16 vCPUs (AMD EPYC).", "PBEsol relaxation of a bulk crystal, in VASP, 2 runs (1 atoms): 5 to 10 s each on 16 vCPUs (AMD EPYC).", "PBEsol bands of a bulk crystal, in VASP (1 atoms): 83 s on 16 vCPUs (AMD EPYC).", "RPBE relaxation of a bulk crystal, in VASP, 2 runs (1 atoms): 6 to 14 s each on 16 vCPUs (AMD EPYC).", "RPBE bands of a bulk crystal, in VASP (1 atoms): 78 s on 16 vCPUs (AMD EPYC).", "PBEsol relaxation of a film, in VASP, 2 runs (17 atoms): 235 to 2,069 s each on 16 vCPUs (AMD EPYC, Intel Xeon).", "r²SCAN relaxation of a film, in VASP (17 atoms): 683 s on 16 vCPUs (AMD EPYC).", "r²SCAN single point of a film, in VASP, 2 runs (17 atoms): 885 to 1,001 s each on 16 vCPUs (Intel Xeon).", "r²SCAN bands of a film, in VASP (17 atoms): 10,685 s on 16 vCPUs (AMD EPYC).", "r²SCAN single point of a bulk crystal, in VASP (1 atoms): 98 s on 16 vCPUs (AMD EPYC).", "PBEsol bands of a film, in VASP (17 atoms): 6,895 s on 16 vCPUs (AMD EPYC).", "PBEsol single point of a bulk crystal, in VASP (1 atoms): 50 s on 16 vCPUs (AMD EPYC).", "RPBE bands of a film, in VASP (17 atoms): 6,840 s on 16 vCPUs (AMD EPYC).", "RPBE single point of a bulk crystal, in VASP (1 atoms): 128 s on 16 vCPUs (AMD EPYC)."]}